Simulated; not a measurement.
{"material": "amorphous Ge₆₈Ti₂₂Si₁₀ oxide", "family": "optical oxide films and glasses", "design": {"base": "Ge", "second": "Ti", "second_percent": 22, "third": "Si", "third_percent": 10, "fourth": null, "fourth_percent": 0}, "nominal_atomic_percent": {"Ge": 22.67, "O": 66.67, "Si": 3.33, "Ti": 7.33}, "method": "One cell of this glass, which learned potentials quenched from the melt and DFT then relaxed. One cell's values scatter about the glass's. Springs kept the hot anions from pairing. So fast a quench leaves more disorder than a real glass has, and the composition may really crystallise or unmix. VASP then calculated the cells in r²SCAN+rVV10 at one k-point, without spin. A cell counts as relaxed if no force is over 0.15 eV/Å. A learned potential proposes how the ions follow a strain or a field, and directions in which it slides are pinned. That can leave one cell's modulus a fifth too high. The moduli are Voigt's averages, an upper bound. Neighbours are counted within 1.32 times the cation's usual distance to its three nearest anions, and their means are over the cations. The mean bond length averages each kind of bond's median. The formation energy is from the elements' crystals and molecules, whose runs had their own cutoff and k-meshes, with no correction. The electrons' responses are plain r²SCAN's. The spectrum is of independent electrons on a finer mesh, with the empty bands raised by HSE06's shift. Tauc's line is fitted where α is 30,000 to 200,000 per cm, and no gap is given where it ends well below the cells' lowest transitions. The index is at 633 nm, from ε∞ in a finite field, with that spectrum's dispersion.", "check_against_measurements": {"summary": "Against measurements on dense films and bulk glasses of oxides and oxynitrides, this method's mean error, and its root-mean-square error in a change, were: density 1% low and 5% (45 cases); Young's modulus 18% low and 21% (29 cases); index 1% high and 3% (34 cases); dielectric constant κ 3% low and 37% (76 cases); Tauc gap 13% low and 23% (31 cases, and 1 with no value). Over amorphous materials of all sorts, they were 1% high and 2% for 50 bond lengths, and 1% high and 13% for 53 coordination numbers. No formation energy or thermal conductivity was compared.", "properties": {"density": {"bar": "met", "least_change_taken_as_resolved": "12%"}, "Young's modulus": {"bar": "missed, with an error in a change of 21% (23% among films), against a bar of 11% and 64% for predicting no change", "least_change_taken_as_resolved": "26%"}, "refractive index": {"bar": "missed, with an error in a change of 4.1% among films, against a bar of 3.5% and 19% for predicting no change", "least_change_taken_as_resolved": "7%"}, "dielectric constant κ": {"bar": "missed, with an error in a change of 37% (45% among films), against a bar of 15% and 90% for predicting no change", "least_change_taken_as_resolved": "57%"}, "Tauc gap": {"bar": "missed, with an error in a change of 23%, against a bar of 9% and 39% for predicting no change", "least_change_taken_as_resolved": "26%"}, "mean bond length": {"bar": "missed, with an error in a change of 2.7% among films, against a bar of 2% and 22% for predicting no change", "least_change_taken_as_resolved": "4%"}, "mean coordination number": {"bar": "missed, with an error in a change of 13% (15% among films), against a bar of 10% and 69% for predicting no change", "least_change_taken_as_resolved": "17%"}}}, "atoms_in_the_cell": {"Ge": 23, "O": 68, "Si": 3, "Ti": 8}, "density_g_per_cm3": 3.283, "mean_coordination": 4.235, "mean_bond_length_angstrom": 1.767, "formation_energy_ev_per_atom": -2.173, "static_dielectric_constant": 6.505, "refractive_index": 1.687, "tauc_gap_ev": 4.818, "electronic_dielectric_constant": 2.769, "hse06_gap_between_levels_at_gamma_ev": 4.442, "failures": ["It gave no elastic constants. They came out unstable, which this method's noise can cause."], "structure_from_the_learned_potential": {"cubic_cell_side_angstrom": 11.82, "positions_angstrom": {"Ge": [[10.439, 8.38, 4.125], [9.688, 0.78, 3.18], [3.954, 7.38, 9.407], [0.93, 0.47, 4.041], [0.459, 5.574, 6.873], [1.91, 3.025, 2.369], [3.923, 11.618, 11.519], [9.041, 1.322, 6.15], [3.068, 8.72, 0.256], [11.467, 4.456, 0.621], [9.081, 0.451, 0.295], [7.294, 10.892, 7.224], [6.498, 5.326, 2.304], [8.166, 6.092, 9.795], [8.423, 10.046, 2.18], [3.239, 2.703, 11.285], [8.844, 4.644, 1.844], [9.93, 5.433, 4.805], [3.494, 5.504, 2.846], [5.043, 9.718, 5.434], [2.02, 3.055, 8.241], [5.155, 10.095, 2.208], [0.262, 0.773, 7.03]], "O": [[4.873, 10.521, 3.872], [4.121, 8.781, 1.666], [9.376, 10.599, 0.79], [8.411, 11.416, 3.286], [6.788, 9.56, 1.862], [1.257, 8.482, 6.237], [11.513, 4.986, 5.417], [7.434, 2.251, 9.941], [2.722, 1.054, 11.561], [6.169, 8.394, 5.258], [5.684, 10.943, 6.543], [3.549, 9.064, 5.995], [7.552, 9.31, 7.903], [9.573, 1.522, 1.6], [10.95, 9.671, 5.173], [7.829, 6.036, 1.353], [4.23, 5.663, 9.099], [6.994, 5.1, 10.632], [7.343, 0.496, 0.115], [4.857, 5.202, 1.769], [2.245, 6.296, 1.96], [3.247, 10.109, 11.024], [0.625, 4.078, 7.931], [3.28, 3.586, 7.165], [0.271, 3.447, 1.929], [1.386, 1.424, 8.177], [7.645, 0.182, 8.566], [6.814, 10.138, 10.312], [3.517, 7.356, 11.095], [4.979, 0.359, 10.231], [9.499, 1.861, 4.561], [8.407, 11.519, 6.027], [0.07, 7.821, 3.337], [9.268, 8.718, 2.885], [2.74, 3.507, 0.908], [3.998, 6.566, 4.112], [8.11, 2.437, 7.134], [9.989, 5.018, 3.118], [9.705, 0.887, 10.526], [4.272, 6.771, 6.706], [1.981, 1.376, 2.977], [11.28, 0.076, 3.188], [11.471, 6.172, 0.947], [2.762, 4.042, 3.519], [5.891, 3.821, 8.238], [0.434, 10.877, 7.066], [5.43, 8.246, 9.087], [8.053, 5.551, 8.108], [7.867, 7.768, 10.018], [2.721, 8.036, 8.379], [2.557, 3.346, 9.847], [4.94, 3.034, 11.157], [1.404, 8.654, 0.75], [0.226, 4.319, 10.802], [7.401, 3.769, 2.402], [8.651, 4.581, 5.608], [9.897, 3.359, 9.081], [6.629, 6.112, 3.837], [9.719, 7.136, 5.111], [9.788, 5.82, 10.311], [2.036, 6.192, 6.573], [11.211, 6.197, 8.095], [5.944, 5.054, 6.142], [0.575, 1.472, 5.452], [4.715, 11.51, 1.258], [1.513, 10.756, 4.65], [9.779, 3.974, 0.561], [10.364, 1.179, 7.393]], "Si": [[6.893, 8.851, 9.337], [0.645, 9.882, 5.773], [2.738, 7.775, 6.739]], "Ti": [[5.504, 6.703, 5.122], [6.748, 0.132, 10.27], [10.983, 4.835, 9.393], [6.191, 3.618, 10.022], [4.454, 4.977, 7.434], [7.482, 4.327, 6.942], [9.034, 1.834, 9.084], [0.782, 7.283, 1.777]]}}, "structure_relaxed_by_dft": {"cubic_cell_side_angstrom": 11.772, "positions_angstrom": {"Ge": [[10.376, 8.324, 4.1], [9.639, 0.779, 3.173], [3.939, 7.334, 9.393], [0.925, 0.453, 4.028], [0.485, 5.541, 6.806], [1.888, 3.015, 2.366], [3.878, 11.591, 11.464], [8.997, 1.328, 6.135], [3.014, 8.689, 0.27], [11.429, 4.394, 0.578], [9.042, 0.493, 0.288], [7.295, 10.838, 7.221], [6.482, 5.306, 2.265], [8.156, 6.101, 9.797], [8.383, 10.004, 2.14], [3.224, 2.722, 11.26], [8.805, 4.573, 1.78], [9.889, 5.371, 4.755], [3.475, 5.507, 2.822], [5.031, 9.687, 5.417], [2.038, 3.029, 8.188], [5.124, 10.068, 2.195], [0.258, 0.751, 7.026]], "O": [[4.855, 10.502, 3.864], [4.064, 8.758, 1.685], [9.335, 10.583, 0.756], [8.358, 11.362, 3.269], [6.745, 9.497, 1.838], [1.251, 8.404, 6.205], [11.499, 4.968, 5.339], [7.394, 2.256, 9.917], [2.678, 1.081, 11.562], [6.168, 8.367, 5.216], [5.677, 10.891, 6.546], [3.538, 9.032, 5.982], [7.554, 9.262, 7.916], [9.518, 1.557, 1.607], [10.888, 9.61, 5.156], [7.833, 6.022, 1.338], [4.222, 5.616, 9.091], [7.004, 5.075, 10.628], [7.297, 0.534, 0.123], [4.833, 5.217, 1.734], [2.247, 6.324, 1.925], [3.217, 10.07, 10.973], [0.633, 4.038, 7.863], [3.296, 3.554, 7.102], [0.236, 3.371, 1.902], [1.407, 1.393, 8.162], [7.621, 0.196, 8.553], [6.73, 10.129, 10.294], [3.478, 7.314, 11.075], [4.91, 0.412, 10.163], [9.452, 1.874, 4.547], [8.402, 11.458, 6.008], [0.062, 7.727, 3.351], [9.26, 8.673, 2.812], [2.687, 3.563, 0.9], [3.995, 6.544, 4.113], [8.043, 2.419, 7.129], [9.936, 4.903, 3.083], [9.69, 0.936, 10.482], [4.307, 6.754, 6.702], [1.995, 1.37, 2.986], [11.229, 0.063, 3.164], [11.422, 6.108, 0.922], [2.728, 4.058, 3.51], [5.882, 3.806, 8.23], [0.422, 10.803, 7.05], [5.417, 8.191, 9.065], [7.994, 5.598, 8.103], [7.837, 7.769, 10.071], [2.708, 7.985, 8.358], [2.628, 3.345, 9.773], [4.937, 3.033, 11.195], [1.338, 8.65, 0.74], [0.262, 4.266, 10.714], [7.334, 3.714, 2.304], [8.647, 4.529, 5.626], [9.811, 3.422, 8.993], [6.64, 6.035, 3.828], [9.621, 7.074, 5.057], [9.795, 5.841, 10.275], [2.085, 6.13, 6.543], [11.184, 6.181, 8.022], [5.944, 5.025, 6.126], [0.549, 1.456, 5.442], [4.696, 11.485, 1.241], [1.506, 10.685, 4.632], [9.733, 3.923, 0.474], [10.314, 1.183, 7.394]], "Si": [[6.864, 8.828, 9.345], [0.636, 9.811, 5.754], [2.75, 7.726, 6.714]], "Ti": [[5.518, 6.666, 5.098], [6.684, 0.173, 10.234], [10.956, 4.841, 9.332], [6.158, 3.617, 10.022], [4.456, 4.949, 7.416], [7.463, 4.324, 6.958], [8.992, 1.863, 9.051], [0.744, 7.254, 1.755]]}}, "run_times": ["melt and quench on the learned potential PET-MAD-S 1.6 (with VASP's single points, to correct its pressure), 6 runs (99 to 102 atoms): 7,635 to 11,663 s each on 4 vCPUs (AMD EPYC).", "r²SCAN+rVV10 relaxation in VASP, 6 runs (99 to 102 atoms): 599 to 1,730 s each on 16 vCPUs (AMD EPYC).", "r²SCAN response to a field in VASP, 4 runs (99 to 102 atoms): 1,769 to 3,824 s each on 16 vCPUs (AMD EPYC, Intel Xeon).", "r²SCAN response to a field in VASP (again, by damped steps, as the Born charges had missed their sum rule), 3 runs (99 atoms): 1,818 to 4,972 s each on 16 vCPUs (AMD EPYC, Intel Xeon).", "r²SCAN+rVV10 force constants in VASP, 4 runs (99 to 102 atoms): 1,645 to 2,140 s each on 16 vCPUs (AMD EPYC).", "r²SCAN+rVV10 elastic constants in VASP, 5 runs (99 to 102 atoms): 2,586 to 4,510 s each on 16 vCPUs (AMD EPYC).", "HSE06 levels in VASP, 4 runs (99 to 102 atoms): 329 to 501 s each on 16 vCPUs (AMD EPYC).", "r²SCAN optical spectrum in VASP, 4 runs (99 to 102 atoms): 701 to 1,013 s each on 16 vCPUs (AMD EPYC, Intel Xeon).", "r²SCAN+rVV10 elastic constants in VASP, with no result: 2,559 s on 16 vCPUs (AMD EPYC)."]}